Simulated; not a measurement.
{"film": "amorphous In–Ga oxide (In:Ga = 2:1)", "defect": "an oxygen vacancy", "method": "Plane-wave PAW DFT in VASP 6.6.1, with the potentials In_d, Ga_d_GW, Zn, O and H, at 450 eV, in a periodic amorphous cell of about 72 metal atoms, made self-consistent at the one k-point (¼, ¼, ¼). Each run begins with a rough one in PBEsol, which in a charged cell gives a BRMIX warning, as it starts from neutral atoms. Every run is a single point at a structure that r²SCAN relaxed in our DFT code, in a cell that a learned potential had quenched. A defect's structure is a minimum from a search about one site. It needn't be the lowest there, nor its charge the stable one. The cell has one defect for about 100 O, and a uniform background cancels any charge. Its O are matched to the perfect film's by the least movement, which also names any vacant site, and a distance from the defect is from the nearest of that site and its H. r²SCAN and LAK are meta-GGAs, and HSE06 is a screened hybrid. A shift is a core electron's binding energy, as XPS sees it, less its element's mean in the perfect cell. An initial-state shift has no hole, and is that of the depth of r²SCAN's 1s level, for the metals too. A shift with the hole comes from the cost in total energy of taking an electron from one atom's O 1s, In 3d, Ga 2p or Zn 2p shell and out of the cell, while the valence electrons relax, without spin, and the atoms and the other core electrons are held. That cost less the 1s level's depth is set against its mean over eight O, or two atoms of that metal, drawn at random from the perfect cell, and the difference is added to the initial-state shift. A defect's cell is aligned with the perfect one on the levels of the half of the atoms that lie furthest from the defect. The atoms described are any hydroxyl's O, the nearest metal to any H on metal and, where electrons are trapped, the nearby metal or pair of metals whose spheres gain most s electrons in r²SCAN. Beside an H, those must also match the metals that hold the electrons in our DFT code. If that leaves no O or no metal, the most changed one is added, which is that within 4 Å whose 1s level the defect moves most, up or down. In, Ga and Zn count as bonded to O within 2.65, 2.35 and 2.5 Å, and to H within 2.45, 2.2 and 2.25, and H to O within 1.3.", "film's_making": "The film is modelled by 8 cubic, periodic and stoichiometric cells of 180 atoms, with no surface and no hydrogen of their own. A learned potential cooled each from a melt, at 10 K/ps from 1,900 to 700 K, at no pressure. r²SCAN relaxed the cells to zero pressure, though a cube keeps a shear stress of about 1 GPa, and aged them: it put a vacancy (neutral, and +2) or a proton at each O, or a hydride beside each metal atom, relaxed, undid that and relaxed again, and kept any form that was over 0.04 eV lower with no O–O or metal–metal bond. A wider search can still find lower ones. A sputtered or ALD film isn't made so, and its structure may differ.", "known_errors": "An initial-state shift can have the wrong sign beside a defect: in our first 450 or so defects, r²SCAN's hole added 0.4 to 1.0 eV at a hydroxyl, and took 0.3 to 1.0 eV from a metal with trapped electrons, 0.2 ± 0.1 from a hydride's metal and 0.1 ± 0.2 from an O beside a vacancy. Beside a charged defect that was alone, with no free carriers, the shifts would be roughly 0.2 eV higher for each positive charge and lower for each negative one, which can be 100% of them, and that isn't added. The few drawn atoms leave the zero of the shifts with a hole unsure by about 0.04 eV, or 8% of a shift of 0.5 eV. In five defects' cells, a cutoff of 600 eV or four k-points moved r²SCAN's shifts by at most 0.01 eV, or 2% of their mean size. Between gases, such shifts were within about 5% of those of PySCF with all electrons, though each metal had only two or three gases. No larger cell was tried, and no second code has repeated a film.", "lab_check": "Against hydroxyls' measured O 1s shifts in eight crystalline hydroxides and oxyhydroxides, r²SCAN's were 14% (0.16 eV) off on average, mostly too small, which passes our bar of 25%. LAK's and HSE06's were 12% off. In amorphous InGaZnO₄, ZnGa₂O₄ and ZnAl₂O₄, seven separations of O 1s from a metal's line, less the same in that metal's own oxide, were 92% (0.23 eV) off in r²SCAN, which misses that bar, though the sources themselves scatter by 0.1 to 0.3 eV. The shifts of metal–metal bonds in GaSe and InSe had the right sign and were 33% too small, but are too few for a test. No shift at a vacancy or a hydride was checked.", "series": "XPS shifts: oxygen vacancies in amorphous In–Ga oxide (In:Ga = 2:1)", "cell": {"name": "cell 5, site 170", "atoms_with_no_defect": "In48 Ga24 O108", "side_Å": 13.2, "film's_density_g/cm³": 6.44}, "charge": "0", "metals_about_the_vacant_site_in_the_perfect_film": "InGa2", "atoms_within_4_Å_of_the_defect_or_described_below,_by_their_numbers_in_this_cell,_xyz_in_Å": "the vacant site: 0.00 0.00 0.00; In 9: 1.31 -0.71 0.14; Ga 68: -1.37 -0.60 1.11; O 95: -2.69 0.41 0.12; O 109: -1.66 -2.19 0.06; O 81: -0.36 3.03 0.34; O 113: 2.74 0.31 1.38; O 91: 1.06 -0.29 -2.90; O 163: -0.82 2.11 -2.17; In 21: -2.16 2.31 -0.55; Ga 70: -0.59 0.55 -3.11; O 103: 1.36 -2.96 -0.39; O 129: -1.86 0.54 2.69; O 112: 2.24 2.12 -1.22; Ga 50: -1.71 -2.35 -1.74; O 119: -1.78 -0.77 -2.79; O 149: 3.22 -0.59 -1.07; O 138: 0.86 0.10 3.57; O 88: -2.01 -1.94 2.53; Ga 60: 2.17 1.28 2.84; In 0: 0.70 3.57 -1.35; O 126: 2.12 -2.36 2.24", "about_this_form": ["The film doesn't go back once this defect is undone, so its changes include a lasting rearrangement."], "atoms": [{"line": "O 1s of atom 119", "is": "the most changed O within 4 Å", "neighbours_(and_how_many_O_each_metal_has)": "Ga at 1.81 Å (4 O), Ga at 1.90 Å (4 O), In at 2.13 Å (6 O)", "from_the_defect_Å": 3.4, "in_the_perfect_film": "Ga at 1.82 Å (4 O), Ga at 1.94 Å (5 O), In at 2.16 Å (6 O)", "moved_from_there_Å": 0.3, "initial-state_shift_in_r²SCAN_eV": -0.02, "of_which_the_change_from_the_perfect_film_eV": 0.49, "shift_with_the_hole_eV": {"r²SCAN": 0.27, "LAK": 0.3, "HSE06": 0.26}}, {"line": "In 3d of atom 9", "is": "a metal with a share of the trapped electrons", "neighbours": "O at 2.15, 2.26 and 2.31 Å; nearest metal Ga at 2.86 Å", "from_the_defect_Å": 1.5, "in_the_perfect_film": "O at 2.06, 2.09, 2.13, 2.15 and 2.42 Å; nearest metal Ga at 3.07 Å", "moved_from_there_Å": 0.55, "s_electrons_gained_in_r²SCAN": 0.18, "initial-state_shift_in_r²SCAN_eV": 0.42, "of_which_the_change_from_the_perfect_film_eV": 0.04, "shift_with_the_hole_eV": {"r²SCAN": -0.17, "LAK": -0.13, "HSE06": -0.2}}, {"line": "Ga 2p of atom 68", "is": "a metal with a share of the trapped electrons", "neighbours": "O at 1.93, 1.93, 2.01 and 2.05 Å; nearest metal In at 2.86 Å", "from_the_defect_Å": 1.86, "in_the_perfect_film": "O at 1.88, 1.89, 1.92, 1.97 and 2.10 Å; nearest metal Ga at 3.16 Å", "moved_from_there_Å": 0.19, "s_electrons_gained_in_r²SCAN": 0.06, "initial-state_shift_in_r²SCAN_eV": 0.13, "of_which_the_change_from_the_perfect_film_eV": 0.09, "shift_with_the_hole_eV": {"r²SCAN": -0.43, "LAK": -0.46, "HSE06": -0.44}}], "other_atoms_within_4_Å": {"columns": "the atom (and its neighbours), its distance from the defect in Å, its initial-state shift in r²SCAN, and the change in that from the perfect film, in eV", "rows": ["O 95 (In2Ga, was In3Ga) 2.72 -0.19 -0.09", "O 109 (InGa2) 2.75 -0.42 0.23", "O 81 (In3) 3.07 -0.31 -0.07", "O 113 (In2Ga) 3.08 -0.39 -0.22", "O 91 (In2Ga) 3.10 0.15 0.02", "O 163 (In3Ga, was In2Ga) 3.13 0.17 0.12", "In 21 (5 O) 3.21 -0.28 -0.20", "Ga 70 (4 O) 3.21 0.08 0.19", "O 103 (In2Ga) 3.28 -0.17 -0.35", "O 129 (In2Ga2) 3.31 -0.32 -0.20", "O 112 (In3) 3.32 -0.19 -0.08", "Ga 50 (4 O, was 5 O) 3.38 -0.13 0.24", "O 149 (In4) 3.44 0.31 -0.09", "O 138 (InGa2) 3.67 -0.10 -0.36", "O 88 (In2Ga2) 3.77 0.05 -0.03", "Ga 60 (5 O) 3.79 -0.08 -0.24", "In 0 (6 O) 3.88 -0.14 -0.05", "O 126 (InGa2, was In2Ga2) 3.88 0.43 -0.44"]}, "initial-state_shifts_in_r²SCAN_of_the_cell's_107_O": {"mean_change_from_the_perfect_film_of_the_14_within_4_Å_eV": -0.08, "greatest_eV": {"here": 0.88, "at_the_same_sites_in_the_perfect_film": 0.93}, "number_over_+0.8_eV": {"here": 3, "at_the_same_sites_in_the_perfect_film": 5}}, "mean_seconds_for_one_hole_on_16_vCPUs,_with_the_last_two_starting_from_r²SCAN's_orbitals": {"the start in PBEsol": 218, "r²SCAN": 345, "LAK": 496, "HSE06": 2128}, "run_times": ["r²SCAN ground state, with core levels and field gradients, in VASP, 2 runs (179 to 180 atoms): 543 to 672 s each on 16 vCPUs (AMD EPYC, Intel Xeon).", "single points with a core hole in r²SCAN, then LAK, then HSE06, in VASP, 3 runs (179 atoms): 2,452 to 3,570 s each on 16 vCPUs (AMD EPYC, Intel Xeon).", "LAK ground state, with core levels and field gradients, in VASP (179 atoms): 1,166 s on 16 vCPUs (AMD EPYC).", "HSE06 ground state, with core levels and field gradients, in VASP (179 atoms): 2,596 s on 16 vCPUs (Intel Xeon)."]}